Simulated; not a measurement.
{"formula": "Sm2Cr2C3", "space_group": "C2/m", "property": "relaxed structure and formation energy", "method": {"name": "r²SCAN", "program": "our DFT code", "known_error": "On magnetic metals in our tests, it missed measured formation enthalpies by 0.08 eV per atom and volumes by 2% on average. Its competing phases and elements may have used any of our builds. Put on one zero, their energies agreed within 0.13 meV per atom in nine of ten, but about one magnetic run in fifty ended in another state."}, "notes": ["A learned potential took the relaxation's first steps, and DFT finished it. No distortion of lower symmetry was looked for, except any that an order of spins or orbitals brings, so the crystal may be unstable against one.", "The hull is built from a list of measured and predicted phases of these elements, in the same method. Most of those were relaxed by a learned potential and then loosely by DFT, which in a few left the potential's cell as it was.", "The states at the Fermi level are averaged over about 0.1 eV.", "A label such as C1 counts that element's sites, in the structure's order.", "Our list of phases has no other structure of this formula, so none was compared.", "Sm is calculated as trivalent, with its 4f electrons held in the core, so their moment and levels are left out. Its PAW file is pslibrary's, regenerated with an added f projector that was set by agreement with VASP.", "r²SCAN can give a metal moments that are too large, or that the real one lacks, and can choose the wrong order."], "structure": {"cell": {"a": 10.396, "b": 3.475, "c": 5.672, "beta": 105.15}, "sites": [["Sm", "4i", 0.3973, 0, 0.6812], ["Cr", "4i", 0.1578, 0, 0.896], ["C", "2a", 0, 0, 0], ["C", "4i", 0.2929, 0, 0.2177]], "relaxed_in": "r²SCAN", "before_relaxation": {"source": "a calculated one from the Materials Project", "space_group": "C2/m", "cell": {"a": 10.329, "b": 3.472, "c": 5.684, "beta": 105.08}, "sites": [["Sm", "4i", 0.399, 0, 0.6816], ["Cr", "4i", 0.1591, 0, 0.8978], ["C", "2a", 0, 0, 0], ["C", "4i", 0.2946, 0, 0.2153]]}}, "values": {"formation_energy_eV_per_atom": -0.283, "energy_above_hull_meV_per_atom": 10, "band_gap_eV": 0.0, "states_at_fermi_level_per_eV_per_atom": 0.49, "unenhanced_sommerfeld_coefficient_mJ_per_K2_per_mol_of_atoms": 1.14, "density_g_per_cm3": 7.4, "volume_Å3_per_atom": 14.13, "magnetic_order_without_4f_moments": "antiferromagnetic", "kind_of_order_is_decided_in_this_method": true, "net_moment_without_4f_moments_μB_per_formula_unit": 0.0, "dimensions_of_bonding": 3, "is_polar": false, "nearest_neighbours_Å": {"Cr–C": 1.88, "Sm–C": 2.53}, "neighbours": {"Sm": "7 C at 2.53 to 3.49 Å, 5 Cr (1 at 3.04, 2 at 3.13 and 2 at 3.18 Å) and 6 Sm at 3.33 to 3.69 Å [2 more Cr at 3.62 Å]", "Cr": "4 C (1 at 1.88, 2 at 1.97 and 1 at 1.99 Å), 2 Cr at 2.63 Å and 5 Sm (1 at 3.04, 2 at 3.13 and 2 at 3.18 Å)", "C1": "2 Cr at 1.88 Å (180° apart) and 4 Sm at 2.53 Å", "C2": "3 Cr (2 at 1.97 and 1 at 1.99 Å) and 4 Sm (1 at 2.57, 2 at 2.80 and 1 at 3.12 Å)"}, "lowest_mixture_of_other_formulas": [{"formula": "Sm12Cr5C15", "space_group": "P-62m", "share_of_atoms": 0.508, "formation_energy_eV_per_atom": -0.349, "structure_is_by_analogy": true}, {"formula": "Sm3Cr2C6", "space_group": "P6_3/m", "share_of_atoms": 0.349, "formation_energy_eV_per_atom": -0.332, "structure_is_by_analogy": true}, {"formula": "Cr", "share_of_atoms": 0.143}], "energy_above_that_mixture_meV_per_atom": 10}, "notes_on_the_results": {"notes": ["Through its 7 C, Sm shares faces with 1 Sm and 3 Cr, edges with 7 Sm and 2 Cr, and corners with 8 Sm and 6 Cr. Through its 4 C, Cr shares faces with 3 Sm, edges with 2 Sm and 2 Cr, and corners with 6 Sm and 3 Cr (Cr–C–Cr 124 to 180°).", "The formation energy is relative to rhombohedral Sm (with weak antiferromagnetic 5d moments in r²SCAN; another order or stacking of that metal may lie slightly lower), antiferromagnetic bcc Cr and graphite.", "The relaxed crystal is itself among the listed phases, one from the Materials Project, and the Materials Project or the COD lists a sample in its space group.", "Formation energies here have false steps from one lanthanide to the next. The energy above the hull mostly cancels these steps. r²SCAN puts the magnetic metals Cr, Fe and Co too low in energy beside many of their compounds, so one that has been made can seem unstable, most of all where that element is among its competing phases. In our tests, the formation energies of CoSb, Co₂P, Zr₂Co, HfCo₂, FeGe, FeSi and Cr₃Si lay about 0.1 to 0.2 eV per atom above measured ones, but those of Pt's alloys with Cr or Fe (CrPt₃, FePt, FePt₃ and Fe₃Pt) lay about as far below. These calculations overstate the lanthanides' contraction."]}, "run_times": {"relaxation_and_ground_state": ["The learned potential PET-OMat, first guess at the structure, which DFT may not use (7 atoms): 13 s on 4 vCPUs (AMD EPYC).", "Our DFT code, r²SCAN single point, 2 runs (7 atoms): 11 s (512 k-points, light settings) and 14 s (108 k-points, spin-polarised) on 4 vCPUs (AMD EPYC).", "Our DFT code, r²SCAN single point, 14 runs (spin-polarised): from 7 s (7 atoms, 450 k-points, light settings) to 27 s (14 atoms, 480 k-points) on 16 vCPUs (AMD EPYC), summing to 3.1 min.", "Our DFT code, r²SCAN relaxation, 5 runs: from 7 s (7 atoms, 432 k-points, 6 steps) to 53 s (14 atoms, 180 k-points, spin-polarised, 15 steps) on 16 vCPUs (AMD EPYC), summing to 2.2 min.", "Our DFT code, r²SCAN single point, 9 runs (spin-polarised, light settings): from 14 s to 93 s (both of those: 14 atoms, 256 k-points) on 16 vCPUs (AMD EPYC), summing to 5.2 min.", "Our DFT code, r²SCAN relaxation, 2 runs (7 atoms, 432 k-points, spin-polarised, 8 steps): 3.5 to 4.3 min each on 16 vCPUs (AMD EPYC).", "Our DFT code, r²SCAN single point with band energies (14 atoms, 480 k-points, bands at 314 k-points, spin-polarised): 42 s on 16 vCPUs (AMD EPYC).", "Together these used 5.1 vCPU-hours."]}}